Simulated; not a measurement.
{"series": "Scattering at one chosen face of each conductor, with one adsorbed Al in the cell", "what_changes": "the conductor, and with it the face", "about": "These values are gathered from the members' own records, and the series may have further members that aren't given here. A pair of members is compared in the methods that have both. The methods disagree on it if two put it in opposite orders, each by more than any stated margin, and it's otherwise too close to tell if one is within that margin. Signs are counted likewise. A percentage is null where the mean size is within the margin. Agreement between methods doesn't show that they're right.", "quantities": [{"quantity": "the defect's cross-section, in Å²", "methods_and_checks": ["Plane-wave PAW DFT in the DFT code gave the probabilities with which the face reflects each Bloch state at the Fermi level of a half-infinite crystal into each other one. Boltzmann's equation then gave what that costs a current along the face, with the crystal's own band velocities and one mean free path for all states. Nothing is fitted. Structures were relaxed in r²SCAN (with rVV10 under a sheet), in cells about 1 nm wide, but for steps and ordered layers. A learned potential first relaxed any defects and roughness, and annealed or melted any cover that was laid at random, which may have ordered. All methods share those structures. Faces and their endings were chosen by their geometry, and not by their energies. drift_lost is 0 for a face that keeps every electron's velocity along it, and 1 for a diffuse one, and it passes 1 where electrons are turned back. One minus it is the specularity that gives a thick film the same resistivity under Fuchs' boundary condition on this crystal's own Fermi surface. That isn't the one that the free-electron formula would fit, nor the share that keeps its wavevector. The added resistivity times the thickness is for one such face on a film that is much thicker than the mean free path, and doesn't depend on that path. Both are means over the current's directions in the face, unless one is named. A point defect's cross-section is the rise in drift_lost over the flat bare face's, times the area for each defect. The atoms are frozen. Left out are roughness on scales beyond the cell, any conduction by surface states or by a covering layer itself, collisions while an electron lingers at the face, and a thin film's own quantised bands. This method missed its lab check. The main method differed from 14 measured rises in resistivity of thin single-crystal films, of 6 elemental metals, by a factor of 1.8 on average (all too low), with a guessed roughness or cover and the other face diffuse. In the one magnet it was over fourfold too low. It differed from 12 measured effects of covering or roughening a face by a factor of 2.0 on average, and on differences between one metal's covers did hardly better than predicting none. Nearly all of those measurements are from one laboratory. No compound has a firm check. Earlier calculations of scattering at faces missed too. For adsorbates in eight small cells, a cutoff of 570 eV, a thicker slab and a denser self-consistent mesh each moved drift_lost by at most 1.5%, four times the summed k-points by at most 3% (but one bare face's by 7%), and a deeper and finer relaxation by at most 6%. Cells 1.5 times as wide moved it by at most 3% for four rough faces and by +13% for an oxidised one, and raised four lone adsorbates' cross-sections by 0 to 23%. A smearing of 0.2 eV can itself change a face's reflections. Quantum wave packets, in tight-binding models fitted to DFT, were run on wide unrelaxed films 4 to 10 nm thick, with a lifetime of 15 fs. Their rise over the bulk's resistivity was the following multiple of this model's for the same finite film: 1.07 to 1.4 for rough Cu(111) and Cu(100), 1.4 to 1.6 for rough Rh(111), 1.6 to 2.4 for rough Mo(100), 0.8 to 0.9 for flat Cu(111), 1.2 to 1.3 for flat Rh(111), and 1.6 to 1.9 for flat Mo(100). On flat Cu(100) they gave a rise of 2 to 4%, where this model gives under 0.5%."], "members": [{"member": "Cu(111)", "note": "It has one in each 89 Å².", "r²SCAN": 20.5, "PBEsol": 20.2, "LAK": 20.2}, {"member": "Al(111)", "note": "It has one in each 111 Å².", "r²SCAN": 8.2, "PBEsol": 7.2, "LAK": 8.5}, {"member": "Co(0001)"}, {"member": "CoAl(110)"}, {"member": "CoSi2(111), ending in Si that lies 0.77 Å above the next layer, of Co", "note": "It has one in each 147 Å².", "PBEsol": 11.9, "LAK": 12.0}, {"member": "CuAl2(110), ending in Al that lies 1.35 Å above the next layer, of Al (cut 1)", "note": "It has one in each 163 Å².", "r²SCAN": 15.4, "PBEsol": 13.7, "LAK": 14.5}, {"member": "Ir(111)", "note": "It has one in each 102 Å².", "r²SCAN": 17.4, "PBEsol": 15.3, "LAK": 19.6, "PBEsol+SOC": 15.4}, {"member": "IrAl(110)", "note": "It has one in each 101 Å². Its own record has a doubt."}, {"member": "Mo(110)", "note": "It has one in each 112 Å².", "r²SCAN": 29.7, "PBEsol": 29.2, "LAK": 31.7}, {"member": "NiAl(110)", "note": "It has one in each 93 Å².", "r²SCAN": 22.4, "PBEsol": 21.6, "LAK": 22.1}, {"member": "NiSi(010)", "note": "It has one in each 114 Å².", "r²SCAN": 39.2, "PBEsol": 38.5, "LAK": 39.5}, {"member": "NiSi2(111), ending in Si that lies 0.78 Å above the next layer, of Ni", "note": "It has one in each 151 Å².", "r²SCAN": 9.3, "PBEsol": 7.6, "LAK": 8.6}, {"member": "Rh(111)", "note": "It has one in each 100 Å².", "r²SCAN": 10.0, "PBEsol": 9.7}, {"member": "RhAl(110)", "note": "It has one in each 100 Å². Its own record has a doubt."}, {"member": "Ru(0001)", "note": "It has one in each 101 Å².", "r²SCAN": 29.4, "PBEsol": 29.0, "LAK": 29.6}, {"member": "RuAl(110)", "note": "It has one in each 101 Å².", "r²SCAN": 12.7, "PBEsol": 13.1, "LAK": 13.1}, {"member": "TiSi2(001)", "note": "It has one in each 157 Å². In this cell the flat bare face is reconstructed, with its outermost atoms 0.16 Å rms off the crystal's period. It may differ in another cell or when warm.", "r²SCAN": 34.5, "PBEsol": 33.2, "LAK": 35.4}, {"member": "W(110)", "note": "It has one in each 114 Å².", "r²SCAN": 30.8, "PBEsol": 28.6, "LAK": 31.6, "PBEsol+SOC": 33.9}]}, {"quantity": "the rise in resistivity times thickness for one defect on each nm², in µΩ cm nm", "methods_and_checks": ["Plane-wave PAW DFT in the DFT code gave the probabilities with which the face reflects each Bloch state at the Fermi level of a half-infinite crystal into each other one. Boltzmann's equation then gave what that costs a current along the face, with the crystal's own band velocities and one mean free path for all states. Nothing is fitted. Structures were relaxed in r²SCAN (with rVV10 under a sheet), in cells about 1 nm wide, but for steps and ordered layers. A learned potential first relaxed any defects and roughness, and annealed or melted any cover that was laid at random, which may have ordered. All methods share those structures. Faces and their endings were chosen by their geometry, and not by their energies. drift_lost is 0 for a face that keeps every electron's velocity along it, and 1 for a diffuse one, and it passes 1 where electrons are turned back. One minus it is the specularity that gives a thick film the same resistivity under Fuchs' boundary condition on this crystal's own Fermi surface. That isn't the one that the free-electron formula would fit, nor the share that keeps its wavevector. The added resistivity times the thickness is for one such face on a film that is much thicker than the mean free path, and doesn't depend on that path. Both are means over the current's directions in the face, unless one is named. A point defect's cross-section is the rise in drift_lost over the flat bare face's, times the area for each defect. The atoms are frozen. Left out are roughness on scales beyond the cell, any conduction by surface states or by a covering layer itself, collisions while an electron lingers at the face, and a thin film's own quantised bands. This method missed its lab check. The main method differed from 14 measured rises in resistivity of thin single-crystal films, of 6 elemental metals, by a factor of 1.8 on average (all too low), with a guessed roughness or cover and the other face diffuse. In the one magnet it was over fourfold too low. It differed from 12 measured effects of covering or roughening a face by a factor of 2.0 on average, and on differences between one metal's covers did hardly better than predicting none. Nearly all of those measurements are from one laboratory. No compound has a firm check. Earlier calculations of scattering at faces missed too. For adsorbates in eight small cells, a cutoff of 570 eV, a thicker slab and a denser self-consistent mesh each moved drift_lost by at most 1.5%, four times the summed k-points by at most 3% (but one bare face's by 7%), and a deeper and finer relaxation by at most 6%. Cells 1.5 times as wide moved it by at most 3% for four rough faces and by +13% for an oxidised one, and raised four lone adsorbates' cross-sections by 0 to 23%. A smearing of 0.2 eV can itself change a face's reflections. Quantum wave packets, in tight-binding models fitted to DFT, were run on wide unrelaxed films 4 to 10 nm thick, with a lifetime of 15 fs. Their rise over the bulk's resistivity was the following multiple of this model's for the same finite film: 1.07 to 1.4 for rough Cu(111) and Cu(100), 1.4 to 1.6 for rough Rh(111), 1.6 to 2.4 for rough Mo(100), 0.8 to 0.9 for flat Cu(111), 1.2 to 1.3 for flat Rh(111), and 1.6 to 1.9 for flat Mo(100). On flat Cu(100) they gave a rise of 2 to 4%, where this model gives under 0.5%."], "members": [{"member": "Cu(111)", "note": "It has one in each 89 Å².", "r²SCAN": 2.4, "PBEsol": 2.34, "LAK": 2.37}, {"member": "Al(111)", "note": "It has one in each 111 Å².", "r²SCAN": 0.77, "PBEsol": 0.64, "LAK": 0.82}, {"member": "Co(0001)"}, {"member": "CoAl(110)"}, {"member": "CoSi2(111), ending in Si that lies 0.77 Å above the next layer, of Co", "note": "It has one in each 147 Å².", "r²SCAN": 2.37, "PBEsol": 2.22}, {"member": "CuAl2(110), ending in Al that lies 1.35 Å above the next layer, of Al (cut 1)", "note": "It has one in each 163 Å².", "r²SCAN": 2.01, "PBEsol": 1.71, "LAK": 1.95}, {"member": "Ir(111)", "note": "It has one in each 102 Å².", "r²SCAN": 1.02, "PBEsol": 0.9, "LAK": 1.16, "PBEsol+SOC": 0.96}, {"member": "IrAl(110)", "note": "It has one in each 101 Å². Its own record has a doubt."}, {"member": "Mo(110)", "note": "It has one in each 112 Å².", "r²SCAN": 3.13, "PBEsol": 3.0, "LAK": 3.45}, {"member": "NiAl(110)", "note": "It has one in each 93 Å².", "r²SCAN": 3.1, "PBEsol": 2.98, "LAK": 3.08}, {"member": "NiSi(010)", "note": "It has one in each 114 Å².", "r²SCAN": 8.51, "PBEsol": 8.36, "LAK": 8.59}, {"member": "NiSi2(111), ending in Si that lies 0.78 Å above the next layer, of Ni", "note": "It has one in each 151 Å².", "r²SCAN": 2.83, "PBEsol": 2.15, "LAK": 2.69}, {"member": "Rh(111)", "note": "It has one in each 100 Å².", "r²SCAN": 0.52, "PBEsol": 0.51, "LAK": 0.55}, {"member": "RhAl(110)", "note": "It has one in each 100 Å². Its own record has a doubt."}, {"member": "Ru(0001)", "note": "It has one in each 101 Å².", "r²SCAN": 2.1, "PBEsol": 2.09, "LAK": 2.12}, {"member": "RuAl(110)", "note": "It has one in each 101 Å².", "r²SCAN": 1.38, "PBEsol": 1.42, "LAK": 1.43}, {"member": "TiSi2(001)", "note": "It has one in each 157 Å². In this cell the flat bare face is reconstructed, with its outermost atoms 0.16 Å rms off the crystal's period. It may differ in another cell or when warm.", "r²SCAN": 5.66, "PBEsol": 5.48, "LAK": 5.8}, {"member": "W(110)", "note": "It has one in each 114 Å².", "r²SCAN": 4.48, "PBEsol": 3.84, "LAK": 5.16, "PBEsol+SOC": 5.34}]}]}